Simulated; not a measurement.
{"material": "amorphous SiO₂/largely crystalline HfO₂ with an oxide layer of 75% Ba and 25% Ca", "family": "dipole layers between amorphous silica and largely crystalline hafnia", "design": {"dopant": "Ca", "codopant": "Ba", "share": 75}, "added_cations_1e14_per_cm2": {"Ba": 5.44, "Ca": 1.81}, "method": "Learned potentials made this structure. NEP89 quenched the two films, and PET-MAD relaxed them, and then, with every mass set to 25 u, melted the middle of the stack at 5000 K, held it at 3200 K for 4.5 ps, cooled it to 1400 K in 9 ps and then to 100 K, and relaxed it. r²SCAN at 500 eV (PAW, Γ point, dipole correction) then relaxed it for up to 12 steps, towards 0.12 eV/Å. Atoms tagged 0 stayed where the potentials put them, and those tagged 2 moved as one body. The undoped stacks' and crystalline oxides' values were calculated beforehand in the DFT code, with the same PAW files. A threshold shift is the vacuum step of a blank, which is the same stack with a layer of HfO₂, less this stack's.", "check_against_measurements": "This method missed its check: for six elements, differences between mean shifts were 0.32 V off, where 0.25 was allowed and predicting no change gives 0.44. That supports a large change's direction, and not its size. The other quantities are unchecked. No measured shift was compared for Ba. No measured shift was compared for Ca.", "limits": "There is no silicon channel, gate metal or fixed charge, and the layer was put at the interface by hand. The potentials have no explicit long-range electrostatics. PET-MAD's energies favour large dipoles more than r²SCAN's do, so it probably exaggerates differences between layers. The slab's free faces can set its gap. The melt's height is fixed by an assumed volume for each oxide, which the added thickness mostly repeats.", "note": "This is one small glass. Its step scatters from glass to glass by 0.6 to 1.2 V, depending on the layer, so only the mean of many is a prediction. A state's shares are as the DFT code divides it among the atoms, and another division would give other shares.", "zero_of_the_shifts": "The blank only adds HfO₂ to HfO₂, which should shift nothing, yet its vacuum step lies 0.26 ± 0.05 V from that of the stack with no layer, for an unknown cause. So the zero of these shifts is unsure by about that much, and those from the blank were mostly more negative than the measured ones.", "threshold_shift_of_all_cells_V": {"mean": -1.33, "standard_error": 0.085, "cells": 128, "mean_from_the_stack_with_no_layer": -1.065}, "r2SCAN": {"vacuum_step_hafnia_less_silica_eV": 0.555, "slab_gap_eV": 3.291, "highest_filled_state_shares": {"O": 0.94, "Si": 0.0, "Hf": 0.06, "Ba": 0.0, "Ca": 0.0}, "lowest_empty_state_shares": {"O": 0.66, "Si": 0.3, "Hf": 0.0, "Ba": 0.04, "Ca": 0.01}, "threshold_shift_V": -1.645, "largest_force_left_eV_per_angstrom": 0.041, "dopants": {"Ba": {"effective_coordination_number": 5.05, "oxygen_bond_angstrom": 2.701, "share_of_its_oxygens_on_Si": 0.58, "share_of_its_oxygens_on_Hf": 0.5}, "Ca": {"effective_coordination_number": 5.15, "oxygen_bond_angstrom": 2.381, "share_of_its_oxygens_on_Si": 0.64, "share_of_its_oxygens_on_Hf": 0.45}}, "Si_O_Si_bridges": 40, "oxygens_on_one_Si": 15, "O_O_bonds": 0}, "structure_from_the_learned_potentials": {"cell_angstrom": [10.5, 10.5, 30.0], "elements": "O O O Si O O Si Si O O O O O O Si O O Si Si O O O Si O O Si Si Si Si O O O Si Si O O O O O O O O O Si O Si O O O O O O Si Si Si O Si O Si O Si O O Si O Si Si O O O O O O O Hf Hf O O O Hf O O O Hf O Hf Hf O O O O Hf O Hf O O Hf O Hf O Hf O O Hf O Hf O O O O O O Hf O O O O Hf Hf Hf O O O O O Hf O Hf O O O Hf Hf Hf O O Hf O Hf O O O O O Ba Ca Ba Ba O Ba O O O O Ca Ba O O O Ba", "tags": "0101010001001100011110011111000000101000011100110011001110000000111100112121111221111222211111112111122221221222211122112221111212112112212211211111111111111111", "positions_angstrom": [[1.491, 1.993, 8.986], [5.832, 4.747, 13.08], [9.067, 2.102, 5.48], [6.562, 8.878, 10.802], [9.126, 8.83, 7.637], [2.799, 6.131, 13.758], [10.117, 4.784, 8.361], [3.852, 3.66, 6.649], [1.049, 8.034, 7.704], [5.083, 8.594, 10.245], [8.272, 7.332, 5.637], [5.706, 0.946, 8.207], [9.863, 1.714, 10.429], [0.337, 10.182, 8.998], [5.2, 6.271, 7.263], [8.322, 10.027, 5.442], [3.523, 3.583, 8.209], [0.716, 0.896, 9.97], [2.402, 4.59, 14.375], [2.314, 4.243, 10.452], [9.723, 6.516, 12.17], [2.605, 4.09, 5.736], [10.39, 8.672, 8.64], [6.156, 2.507, 14.475], [1.283, 4.04, 13.394], [8.851, 2.989, 10.459], [7.722, 9.336, 13.384], [7.408, 1.555, 14.996], [1.323, 4.971, 6.111], [8.034, 4.657, 5.834], [4.728, 7.453, 6.258], [4.507, 6.543, 8.711], [7.152, 0.854, 8.958], [3.943, 8.838, 6.553], [2.679, 7.493, 10.425], [4.949, 4.838, 6.559], [9.789, 4.34, 9.876], [9.481, 3.463, 7.658], [6.614, 1.457, 5.761], [8.233, 0.871, 7.739], [0.058, 4.29, 5.371], [7.222, 10.105, 9.935], [3.841, 3.768, 14.524], [3.821, 7.889, 9.433], [1.112, 4.947, 7.739], [1.286, 8.006, 6.092], [7.484, 2.345, 9.674], [4.678, 2.539, 12.226], [4.82, 10.1, 6.127], [6.773, 6.34, 7.524], [8.378, 3.459, 11.873], [10.054, 7.898, 10.006], [9.26, 3.594, 6.04], [5.319, 1.043, 6.616], [2.282, 3.358, 9.204], [4.003, 6.645, 16.101], [5.126, 3.362, 13.527], [9.29, 6.03, 7.722], [9.034, 8.709, 6.013], [0.013, 8.662, 5.363], [8.076, 6.075, 6.641], [2.578, 8.879, 5.703], [1.52, 6.485, 5.614], [8.101, 0.973, 6.116], [7.557, 7.582, 10.766], [3.191, 7.313, 14.854], [9.125, 7.734, 11.366], [3.664, 8.717, 14.29], [3.565, 8.89, 8.132], [4.25, 2.17, 6.22], [7.618, 8.2, 14.472], [7.866, 0.395, 13.874], [6.902, 5.348, 23.93], [1.548, 3.592, 20.315], [4.19, 5.585, 24.03], [1.999, 6.39, 17.296], [8.628, 5.959, 19.392], [3.922, 2.723, 17.667], [0.466, 5.421, 18.04], [4.307, 1.682, 24.069], [8.214, 0.234, 24.072], [5.769, 5.6, 18.822], [9.257, 3.505, 19.159], [8.631, 7.69, 20.416], [8.985, 9.104, 12.289], [6.972, 7.276, 23.244], [1.408, 3.541, 22.461], [5.269, 7.298, 24.463], [10.488, 3.466, 24.049], [6.605, 0.316, 20.517], [9.128, 8.655, 18.732], [0.093, 9.94, 18.623], [1.801, 7.781, 15.667], [2.135, 8.258, 20.249], [8.374, 1.339, 21.781], [6.819, 0.792, 16.272], [9.565, 9.056, 23.865], [0.874, 0.162, 16.949], [4.284, 5.734, 20.12], [7.304, 5.001, 16.698], [7.95, 1.828, 19.876], [8.031, 8.034, 24.637], [8.317, 6.158, 22.099], [9.18, 5.085, 23.624], [5.697, 1.932, 22.637], [5.269, 9.347, 20.049], [2.721, 2.092, 22.988], [4.9, 5.372, 22.215], [9.385, 0.958, 18.82], [2.336, 4.998, 23.467], [2.985, 10.474, 24.229], [8.489, 8.989, 22.155], [6.392, 3.854, 22.482], [0.283, 7.209, 20.679], [1.175, 10.093, 20.365], [3.32, 9.406, 21.788], [10.264, 6.745, 24.11], [4.18, 8.912, 23.699], [3.275, 2.614, 19.49], [5.235, 1.015, 17.55], [4.638, 3.633, 24.544], [5.498, 10.493, 24.19], [8.025, 3.272, 23.528], [3.901, 0.282, 16.32], [4.001, 7.821, 19.584], [10.407, 5.012, 19.853], [1.563, 8.187, 18.34], [9.392, 1.777, 23.406], [5.705, 9.686, 18.181], [0.212, 0.328, 24.017], [2.617, 6.486, 21.195], [7.395, 4.516, 18.587], [6.834, 0.092, 22.564], [2.303, 9.923, 15.7], [4.053, 0.779, 19.516], [2.883, 7.326, 23.925], [1.694, 0.196, 22.496], [6.667, 2.515, 18.425], [1.3, 6.803, 22.718], [5.805, 8.746, 22.296], [0.43, 1.777, 21.995], [0.048, 5.025, 22.014], [0.842, 8.772, 22.833], [7.252, 3.685, 20.754], [6.914, 7.869, 16.972], [4.754, 4.608, 16.751], [5.584, 4.343, 10.654], [10.441, 1.65, 13.151], [8.738, 2.465, 15.142], [0.007, 2.789, 16.953], [6.402, 9.381, 12.335], [1.838, 0.451, 14.196], [4.436, 3.698, 20.508], [6.725, 7.944, 20.062], [1.421, 5.941, 11.73], [8.192, 5.116, 13.988], [3.14, 5.33, 18.537], [1.906, 4.808, 15.904], [1.569, 0.582, 11.236], [3.739, 0.052, 12.452]]}, "structure_after_r2SCAN": {"cell_angstrom": [10.5, 10.5, 30.0], "elements": "O O O Si O O Si Si O O O O O O Si O O Si Si O O O Si O O Si Si Si Si O O O Si Si O O O O O O O O O Si O Si O O O O O O Si Si Si O Si O Si O Si O O Si O Si Si O O O O O O O Hf Hf O O O Hf O O O Hf O Hf Hf O O O O Hf O Hf O O Hf O Hf O Hf O O Hf O Hf O O O O O O Hf O O O O Hf Hf Hf O O O O O Hf O Hf O O O Hf Hf Hf O O Hf O Hf O O O O O Ba Ca Ba Ba O Ba O O O O Ca Ba O O O Ba", "tags": "0101010001001100011110011111000000101000011100110011001110000000111100112121111221111222211111112111122221221222211122112221111212112112212211211111111111111111", "positions_angstrom": [[1.491, 1.993, 8.986], [5.935, 4.886, 13.169], [9.067, 2.102, 5.48], [6.566, 8.872, 10.816], [9.126, 8.83, 7.637], [2.843, 6.197, 13.75], [10.117, 4.784, 8.361], [3.852, 3.66, 6.649], [1.049, 8.034, 7.704], [5.088, 8.572, 10.261], [8.272, 7.332, 5.637], [5.706, 0.946, 8.207], [9.889, 1.725, 10.462], [0.328, 10.18, 9.027], [5.2, 6.271, 7.263], [8.322, 10.027, 5.442], [3.523, 3.583, 8.209], [0.736, 0.896, 9.992], [2.469, 4.66, 14.385], [2.252, 4.263, 10.443], [9.74, 6.527, 12.171], [2.605, 4.09, 5.736], [10.39, 8.672, 8.64], [6.23, 2.564, 14.421], [1.373, 4.096, 13.373], [8.858, 2.982, 10.473], [7.794, 9.391, 13.365], [7.488, 1.621, 14.939], [1.323, 4.971, 6.111], [8.034, 4.657, 5.834], [4.728, 7.453, 6.258], [4.507, 6.543, 8.711], [7.152, 0.854, 8.958], [3.943, 8.838, 6.553], [2.656, 7.484, 10.394], [4.949, 4.838, 6.559], [9.761, 4.341, 9.866], [9.481, 3.463, 7.658], [6.614, 1.457, 5.761], [8.233, 0.871, 7.739], [0.058, 4.29, 5.371], [7.209, 10.086, 9.912], [3.912, 3.844, 14.522], [3.821, 7.889, 9.439], [1.112, 4.947, 7.739], [1.286, 8.006, 6.092], [7.503, 2.328, 9.676], [4.768, 2.74, 12.18], [4.82, 10.1, 6.127], [6.773, 6.34, 7.524], [8.342, 3.507, 11.853], [10.038, 7.87, 9.98], [9.26, 3.594, 6.04], [5.319, 1.043, 6.616], [2.312, 3.334, 9.235], [4.041, 6.692, 16.082], [5.206, 3.488, 13.536], [9.29, 6.03, 7.722], [9.034, 8.709, 6.013], [0.013, 8.662, 5.363], [8.076, 6.075, 6.641], [2.578, 8.879, 5.703], [1.52, 6.485, 5.614], [8.101, 0.973, 6.116], [7.554, 7.567, 10.778], [3.235, 7.382, 14.85], [9.135, 7.734, 11.36], [3.715, 8.78, 14.267], [3.565, 8.89, 8.132], [4.25, 2.17, 6.22], [7.763, 8.275, 14.473], [7.933, 0.467, 13.799], [7.045, 5.367, 23.959], [1.678, 3.612, 20.312], [4.333, 5.604, 24.059], [2.1, 6.452, 17.316], [8.766, 5.978, 19.444], [4.084, 2.788, 17.683], [0.584, 5.468, 18.064], [4.45, 1.701, 24.099], [8.357, 0.252, 24.101], [5.914, 5.631, 18.876], [9.396, 3.524, 19.184], [8.811, 7.712, 20.458], [9.014, 9.134, 12.225], [7.114, 7.294, 23.273], [1.551, 3.56, 22.49], [5.411, 7.317, 24.492], [10.631, 3.484, 24.078], [6.717, 0.375, 20.541], [9.338, 8.658, 18.749], [0.265, 9.985, 18.664], [1.851, 7.854, 15.668], [2.297, 8.296, 20.295], [8.524, 1.351, 21.803], [6.928, 0.851, 16.217], [9.707, 9.074, 23.894], [1.031, 0.232, 16.988], [4.403, 5.756, 20.156], [7.435, 5.042, 16.732], [8.08, 1.845, 19.913], [8.173, 8.052, 24.666], [8.46, 6.177, 22.128], [9.323, 5.104, 23.653], [5.84, 1.951, 22.666], [5.434, 9.39, 20.026], [2.864, 2.111, 23.017], [5.043, 5.391, 22.244], [9.526, 0.977, 18.845], [2.479, 5.017, 23.496], [3.128, 10.493, 24.258], [8.632, 9.008, 22.184], [6.535, 3.873, 22.511], [0.431, 7.238, 20.705], [1.324, 10.133, 20.391], [3.452, 9.432, 21.82], [10.406, 6.764, 24.139], [4.322, 8.931, 23.728], [3.397, 2.624, 19.49], [5.368, 1.07, 17.535], [4.78, 3.651, 24.574], [5.641, 10.512, 24.219], [8.168, 3.291, 23.557], [4.019, 0.39, 16.267], [4.165, 7.842, 19.658], [10.557, 5.019, 19.884], [1.742, 8.242, 18.374], [9.534, 1.796, 23.436], [5.824, 9.724, 18.142], [0.355, 0.346, 24.046], [2.746, 6.491, 21.211], [7.53, 4.541, 18.634], [6.977, 0.111, 22.593], [2.417, 10.002, 15.704], [4.182, 0.8, 19.488], [3.026, 7.344, 23.954], [1.836, 0.215, 22.525], [6.819, 2.528, 18.425], [1.443, 6.822, 22.747], [5.948, 8.765, 22.326], [0.575, 1.802, 22.023], [0.188, 5.04, 22.033], [0.985, 8.79, 22.862], [7.371, 3.69, 20.767], [7.258, 7.953, 17.103], [4.903, 4.73, 16.831], [5.861, 4.563, 10.753], [10.547, 1.745, 13.175], [8.818, 2.534, 15.084], [0.096, 2.802, 16.988], [6.44, 9.392, 12.344], [1.926, 0.55, 14.216], [4.532, 3.721, 20.51], [6.928, 8.044, 20.009], [1.456, 5.963, 11.768], [8.299, 5.174, 14.13], [3.284, 5.41, 18.522], [1.934, 4.866, 15.892], [1.633, 0.604, 11.233], [3.835, 0.229, 12.528]]}, "run_times": ["melt and quench of 2 cells with the learned potential PET-MAD, 64 runs (160 atoms): 2,040 to 4,809 s each on 4 vCPUs (AMD EPYC, Intel Xeon).", "r²SCAN relaxation, 128 runs (160 atoms): 93 to 1,182 s each on 16 vCPUs (AMD EPYC, Intel Xeon).", "HSE06 single point, 4 runs (160 atoms): 399 to 710 s each on 16 vCPUs (AMD EPYC, Intel Xeon)."]}